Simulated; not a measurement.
{"formula": "Ni2Pt3", "space_group": "R-3m", "property": "plasma frequency and Fermi velocity", "method": {"name": "r²SCAN", "program": "The DFT code and BoltzTraP2 26.3.1", "known_error": "In our tests on 28 metals, its plasma frequencies missed the measured ones by 13% in the median and were mostly too high, most of all in the magnets Fe and FeSn, at 1.7 and 2.6 times the measured."}, "notes": ["BoltzTraP2 interpolated the bands from 438 irreducible k-points. The sums over the Fermi surface are at 300 K, without spin–orbit coupling. The plasma frequency is Drude's, unscreened. All electrons are taken to have one mean free path λ, which isn't calculated. Correlations that make electrons heavier are left out.", "These are the figures of the magnetic order that is given, and can change much with that order.", "The remaining notes are on the crystal's structure and ground state.", "r²SCAN can give a metal moments that are too large, or that the real one lacks, and can choose the wrong order."], "values": {"plasma_frequency_eV": 6.47, "rms_fermi_velocity_1e5_m_per_s": 6.99, "resistivity_times_mean_free_path_1e-16_ohm_m2": 8.64, "lowest_plasma_frequency_eV": 2.15, "highest_plasma_frequency_eV": 7.78, "resistivity_times_mean_free_path_along_best_axis_1e-16_ohm_m2": 6.08, "resistivity_times_mean_free_path_along_worst_axis_1e-16_ohm_m2": 54.3}, "structure": {"cell": {"a": 2.723, "c": 32.347}, "sites": [["Ni", "6c", 0, 0, 0.3987], ["Pt", "3a", 0, 0, 0], ["Pt", "6c", 0, 0, 0.2044]], "relaxed_in": "r²SCAN", "starting_structure": "a calculated one from the Alexandria database"}, "ground_state": {"method": "r²SCAN", "program": "dft", "energy_above_hull_meV_per_atom": 0, "magnetic_order": "antiferromagnetic"}, "notes_on_the_results": {"notes": ["The plasma frequency is 7.78 eV in the ab plane and 2.15 along c, with a root mean square of 6.47. On their own k-mesh, these sums have 0.45 states per eV and atom at the Fermi level.", "The resistivity times λ is 6.08 × 10⁻¹⁶ Ω m² in the ab plane and 54.3 along c, with a harmonic mean of 8.64."]}, "run_times": {"this_property": ["r²SCAN single point with band energies, 6 runs (10 atoms, 784 k-points, spin-polarised): from 20 s (bands at 66 k-points) to 31 s (bands at 320 k-points) on 16 vCPUs (AMD EPYC), summing to 2.5 min.", "BoltzTraP2, band interpolation and Boltzmann transport, 3 runs (10 atoms, 34 bands): from 28 s (154 irreducible k-points) to 39 s (438 irreducible k-points) on 4 vCPUs (AMD EPYC), summing to 1.7 min.", "Together these used 47 vCPU-minutes."]}}